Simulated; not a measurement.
{"formula": "BaMg2Zn2", "space_group": "I4/mmm", "property": "relaxed structure and formation energy", "method": {"name": "r²SCAN", "program": "dft", "known_error": "On alloys and other crystals with few anions or none in our tests, it missed measured formation enthalpies by 0.05 eV per atom and volumes by 1.5% on average. Its competing phases and elements may have used any of our builds. Put on one zero, their energies agreed within 0.13 meV per atom in nine of ten, but about one magnetic run in fifty ended in another state."}, "notes": ["A learned potential took the relaxation's first steps, and DFT finished it. No distortion of lower symmetry was looked for, except any that an order of spins or orbitals brings, so the crystal may be unstable against one.", "The hull is built from a list of measured and predicted phases of these elements, in the same method. Most of those were relaxed by a learned potential and then loosely by DFT, which in a few left the potential's cell as it was.", "The states at the Fermi level are averaged over about 0.1 eV.", "The formation energy is relative to bcc Ba, hcp Mg and hcp Zn.", "Our list of phases has no other structure of this formula, so none was compared."], "structure": {"cell": {"a": 4.547, "c": 12.581}, "sites": [["Ba", "2a", 0, 0, 0], ["Mg", "4d", 0, 0.5, 0.25], ["Zn", "4e", 0, 0, 0.3915]], "relaxed_in": "r²SCAN", "before_relaxation": {"source": "a calculated one from the Open Quantum Materials Database", "space_group": "I4/mmm", "cell": {"a": 4.608, "c": 12.319}, "sites": [["Ba", "2a", 0, 0, 0], ["Mg", "4d", 0, 0.5, 0.25], ["Zn", "4e", 0, 0, 0.3899]]}}, "values": {"formation_energy_eV_per_atom": -0.148, "energy_above_hull_meV_per_atom": 23, "cohesive_energy_eV_per_atom": 1.83, "band_gap_eV": 0.0, "states_at_fermi_level_per_eV_per_atom": 0.69, "unenhanced_sommerfeld_coefficient_mJ_per_K2_per_mol_of_atoms": 1.62, "density_g_per_cm3": 4.04, "volume_Å3_per_atom": 26.01, "magnetic_order": "none", "dimensions_of_bonding": 3, "is_polar": false, "nearest_neighbours_Å": {"Zn–Zn": 2.73, "Mg–Zn": 2.89, "Ba–Zn": 3.49}, "neighbours": {"Ba": "8 Zn at 3.49 Å and 8 Mg at 3.88 Å", "Mg": "4 Zn at 2.89 Å, 4 Mg at 3.22 Å and 4 Ba at 3.88 Å [distorted cuboctahedron]", "Zn": "1 Zn at 2.73 Å, 4 Mg at 2.89 Å and 4 Ba at 3.49 Å"}, "lowest_mixture_of_other_formulas": [{"formula": "BaZn5", "space_group": "Cmcm", "share_of_atoms": 0.431, "formation_energy_eV_per_atom": -0.26, "structure_is_from": "the Materials Project"}, {"formula": "BaMg2", "space_group": "P6_3/mmc", "share_of_atoms": 0.323, "formation_energy_eV_per_atom": -0.097, "structure_is_from": "the Materials Project"}, {"formula": "BaMg9Zn2", "space_group": "I4_1/amd", "share_of_atoms": 0.246, "formation_energy_eV_per_atom": -0.113, "structure_is_from": "Alexandria"}], "energy_above_that_mixture_meV_per_atom": 23}, "notes_on_the_results": {"notes": ["The relaxed crystal is itself among the listed phases, one from OQMD.", "No lower state came from starting with parallel spins."]}, "run_times": {"relaxation_and_ground_state": ["The learned potential PET-MAD, first guess at the structure, which DFT may not use (5 atoms): 16 s on 4 vCPUs (AMD EPYC).", "r²SCAN single point, 5 runs (5 atoms): from 6 s (243 k-points, light settings) to 15 s (800 k-points) on 4 vCPUs (AMD EPYC), summing to 48 s.", "r²SCAN relaxation (5 atoms, 288 k-points, 4 steps): 9 s on 4 vCPUs (AMD EPYC).", "r²SCAN relaxation (5 atoms, 800 k-points, 5 steps): 10 s on 16 vCPUs (AMD EPYC).", "r²SCAN single point with band energies (5 atoms, 400 k-points, bands at 153 k-points): 12 s on 4 vCPUs (AMD EPYC).", "Together these used 8.3 vCPU-minutes."]}}